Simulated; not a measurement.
{"formula": "HfP", "space_group": "P6_3/mmc", "property": "surface energy and work function", "of": {"face": "(0 0 0 1)", "termination": "half a plane of P, with Hf at 1.65 Å beneath it as cut"}, "method": {"name": "r²SCAN on a slab", "program": "dft", "known_error": "In our r²SCAN tests, work functions were 0.2 eV too low on average and up to 0.7 (37 faces of 16 crystals), and five elements' mean surface energies within 21% of measurement; compounds' are untested."}, "notes": ["The surface stress is rough: in our test on one face of a metal, it went from 0.8 to 1.9 N/m with the mesh and the thickness.", "The cut leaves half of one plane on each side, and a face that ends in a whole plane can have very different values.", "The cut breaks 25.8 Hf–P (2.68 Å) and 8.6 Hf–Hf (3.30 Å) bonds per nm², for the two new faces together.", "The slab is bare and stoichiometric. A learned potential (PET-OMat) chose its cut and starting positions, from which r²SCAN relaxed it. A reconstruction may have been missed, and no other thickness was tried.", "The values leave out spin–orbit coupling."], "values": {"surface_energy_J_per_m2": 2.19, "work_function_eV": 5.28, "tensile_surface_stress_averaged_over_directions_N_per_m": 1.4, "outer_atoms_move_out_from_slab_middle_A": {"P": -0.06}}, "structure": {"cell": {"a": 3.665, "c": 12.348}, "sites": [["Hf", "4f", "1/3", "2/3", 0.6163], ["P", "2a", 0, 0, 0], ["P", "2c", "1/3", "2/3", 0.25]], "relaxed_in": "r²SCAN", "starting_structure": "a calculated one from the Materials Project", "slab": {"atoms": 16, "thickness_A": 12.3, "surface_cell": {"a": 3.67, "b": 6.35, "gamma": 90.0}}}, "ground_state": {"method": "r²SCAN", "program": "dft", "energy_above_hull_meV_per_atom": 0, "magnetic_order": "none"}, "run_times": {"this_property": ["The learned potential PET-OMat, first guess at the structure, which DFT may not use (8 atoms): 8 s on 4 vCPUs (AMD EPYC).", "The learned potential PET-OMat, screening and relaxations of candidate slabs, 3 runs (at most 112 atoms): from 19 s (1 face) to 2.5 min (13 faces) on 16 vCPUs, summing to 3.5 min.", "r²SCAN relaxation in a fixed cell, 4 runs (cell with vacuum): from 33 s (16 atoms, 60 k-points, 5 steps) to 2.7 min (32 atoms, 30 k-points, 7 steps) on 16 vCPUs (AMD EPYC), summing to 6.3 min.", "r²SCAN single point, 6 runs: from 29 s (16 atoms, 810 k-points) to 2.5 min (64 atoms, 40 k-points, cell with vacuum) on 16 vCPUs (AMD EPYC), summing to 7.6 min.", "r²SCAN single point, 2 runs (8 atoms): 75 s (1,575 k-points) and 2.2 min (1,650 k-points) on 4 vCPUs (AMD EPYC).", "Together these used 4.9 vCPU-hours.", "These runs were for 4 cuts of its faces together."]}}